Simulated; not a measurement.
{"formula": "Zn2Mo3O8", "space_group": "P6_3mc", "property": "the gap in a hybrid whose share of exact exchange follows the crystal's screening", "method": {"name": "a dielectric-dependent hybrid, starting from the crystal as relaxed in r²SCAN+U (U = 2.7 eV on Mo)", "program": "dft", "run_in": "DD-r²SCANH with spin–orbit coupling", "in_general": "DD-r²SCANH is r²SCAN with a share 1/ε∞ of exact exchange at every range. Elements beyond Ni bring spin–orbit coupling, except beside some lanthanides. Zero-point motion, narrowing wide gaps by up to 1 eV, is omitted. Allowing for both, over 39 solids (Riemelmoser et al., 2026, Nat. Commun. 17, 8323) its mean error was 0.1 eV for gaps under 4.5 eV and 0.4 above. HSE06 rivals it only below 2 eV. The DFT code gives the permittivity and the levels, and our own scripts find the band edges among them.", "caveats": ["This hybrid has no fitted number, but its authors chose r²SCAN as its base by agreement with measured band gaps, and this crystal may have been among those compared."]}, "caution": "Some of these results are doubtful; see the notes after them.", "values": {"band_gap_by_DD-r²SCANH_in_eV": 3.15, "excess_of_the_least_direct_gap_over_the_band_gap_by_DD-r²SCANH_in_eV": 0, "electronic_permittivity_by_r²SCAN": 6.21}, "structure": {"cell": {"a": 5.773, "c": 9.91}, "sites": [["Zn", "2b", "1/3", "2/3", 0], ["Zn", "2b", "1/3", "2/3", 0.4318], ["Mo", "6c", 0.1454, 0.8546, 0.6982], ["O", "2a", 0, 0, 0.0554], ["O", "2b", "1/3", "2/3", 0.8039], ["O", "6c", 0.1669, 0.8331, 0.3146], ["O", "6c", 0.4882, 0.5118, 0.5831]], "relaxed_in": "r²SCAN+U (U = 2.7 eV on Mo)", "starting_structure": "a measured one from the Crystallography Open Database"}, "notes_on_the_results": {"notes": ["The DFT code calculated the crystal as relaxed in r²SCAN+U, with no atom moved, in the dielectric-dependent hybrid DD-r²SCANH, which here is r²SCAN with 16.1% exact exchange at every range.", "That share is the inverse of the electronic permittivity, which by perturbation theory in r²SCAN is 6.21, the mean of the principal values 4.51, 7.06 and 7.06. One share is a rough description of screening that differs so much by direction.", "Band gap in DD-r²SCANH, with spin–orbit coupling: 3.15 eV, direct, at M. Without the coupling the band gap is 3.16 eV.", "With no exact exchange and no spin–orbit coupling, r²SCAN gives this structure a gap of 1.92 eV."]}, "run_times": {"this_calculation": ["r²SCAN single point, 2 runs (26 atoms): 19 s (48 k-points) and 20 s (196 k-points) on 4 vCPUs.", "r²SCAN single point with band energies (26 atoms, 48 k-points, bands at 50 k-points): 18 s on 16 vCPUs (AMD EPYC).", "r²SCAN single point with band energies (26 atoms, 48 k-points, bands at 24 k-points): 24 s on 4 vCPUs (AMD EPYC).", "r²SCAN DFPT permittivity and Born charges with their ground state (26 atoms, 75 k-points, further k-points of its own for the field's response): 26 s on 16 vCPUs (Intel Xeon).", "r²SCAN-based global hybrid single point with band energies (26 atoms, 48 k-points, bands at 5 k-points): 83 s on 16 vCPUs (AMD EPYC).", "r²SCAN+SOC single point with band energies (26 atoms, 32 k-points, with a search for the band edges over many further k-points): 63 s on 16 vCPUs (Intel Xeon).", "r²SCAN-based global hybrid+SOC single point with band energies (26 atoms, 48 k-points, bands at 2 k-points): 8.1 min on 16 vCPUs (AMD EPYC).", "Together these used 3.1 vCPU-hours."]}}